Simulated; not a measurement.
{"formula": "V6WAl", "space_group": "Amm2", "property": "Bader charges", "method": {"name": "r²SCAN, with Bader's analysis of the density", "program": "our DFT code", "known_error": "In our tests on over 100 crystals, our DFT code's and VASP's mean charges of an element differed by 0.01 e in the median, and by about 0.3 e at most, in perchlorates, where our DFT code's match a calculation with all the electrons."}, "notes": ["Sites are numbered by element in the order of the structure's list, and are given only where an element's atoms differ by 0.05 e or more.", "A Bader charge is not an oxidation state: in a salt it's usually smaller, and in an alloy it also counts how the atoms share the space.", "Our own script averages the atoms' charges, and gives any maximum of the density on a bond between two like atoms of a non-metal or metalloid to those atoms.", "Electrons between the atoms, as in an electride, count as an atom's unless the density has a maximum there.", "The values leave out spin–orbit coupling."], "caution": "The crystal's structure or ground state is in some doubt; see the notes after the results.", "values": {"mean_charges_e": {"V": 0.26, "W": -1.47, "Al": -0.06}, "charges_of_unlike_sites_e": {"V1": 0.25, "V2": 0.15, "V3": 0.28, "V4": 0.29}, "mean_basin_volumes_Å3": {"V": 12.5, "W": 21.5, "Al": 13.7}}, "structure": {"cell": {"a": 4.228, "b": 6.063, "c": 8.588}, "sites": [["V", "2a", 0, 0, 0], ["V", "2b", 0.5, 0, 0.256], ["V", "4d", 0, 0.2286, 0.2575], ["V", "4e", 0.5, 0.2471, 0.0073], ["W", "2a", 0, 0, 0.5164], ["Al", "2b", 0.5, 0, 0.7571]], "relaxed_in": "r²SCAN", "starting_structure": "a calculated one from the Alexandria database"}, "ground_state": {"method": "r²SCAN", "program": "our DFT code", "energy_above_hull_meV_per_atom": 48, "magnetic_order": "ferromagnetic", "kind_of_order_is_decided_in_this_method": false}, "notes_on_the_results": {"notes": ["The remaining notes are on the crystal's structure and ground state.", "The magnetic order is undecided, since the lowest states are too close to rank with confidence. DFT often gives a metal weak moments that the real one lacks, so this one's may not be real."]}, "run_times": {"this_property": ["Our DFT code, r²SCAN single point with Bader charges (8 atoms, 768 k-points, spin-polarised): 93 s on 16 vCPUs (AMD EPYC)."]}}